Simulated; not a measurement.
{"material": "amorphous Si₈₁La₁₉ oxynitride with 16% N", "nominal_atomic_percent": {"La": 6.87, "N": 10.21, "O": 53.61, "Si": 29.31}, "how_its_cells_were_made": "The learned potential PET-MAD-S 1.6 cooled 6 melts of about 101 atoms (starting temperature 3800 to 4400 K) at 83 to 97 K/ps, with its pressure corrected to DFT's, to 45% of their starting temperature, and then to 300 K in a few ps. VASP, in r²SCAN+rVV10 without spin, then relaxed each glass's atoms and volume at 0 K. Springs kept the hot anions from pairing. So fast a quench leaves more disorder than a real glass has, and the composition may really crystallise or unmix.", "cell": "Number 2 of 6. One cell's values scatter about the glass's.", "atoms_in_the_cell": {"La": 7, "N": 9, "O": 53, "Si": 28}, "structure": {"method": "A learned potential's quench, last relaxed in r²SCAN+rVV10 by our DFT code.", "cubic_cell_side_angstrom": 11.156, "positions_angstrom": {"La": [[9.4, 4.03, 3.25], [8.53, 11.02, 10.26], [1.28, 10.94, 10.21], [1.92, 4.25, 1.41], [0.61, 6.12, 6.78], [5.67, 2.85, 6.09], [2.3, 3.08, 8.21]], "N": [[9.47, 5.3, 5.73], [10.98, 2.61, 1.83], [0.77, 9.97, 8.0], [4.69, 3.71, 3.87], [4.98, 7.11, 8.9], [6.03, 6.53, 1.86], [1.99, 3.04, 3.39], [3.93, 9.44, 7.68], [6.06, 3.81, 1.2]], "O": [[3.21, 9.92, 3.06], [7.96, 8.24, 1.79], [10.68, 7.5, 8.08], [9.18, 10.47, 1.11], [1.11, 0.38, 2.78], [10.34, 7.69, 5.12], [2.24, 10.58, 5.8], [0.86, 9.02, 3.61], [4.63, 9.57, 5.11], [8.12, 6.69, 3.94], [10.5, 1.15, 10.52], [2.82, 6.79, 7.99], [10.52, 9.41, 10.1], [5.55, 9.12, 2.44], [6.63, 9.67, 7.48], [0.8, 4.89, 9.01], [1.42, 2.71, 10.86], [3.07, 1.05, 8.99], [7.99, 7.71, 6.34], [9.14, 9.61, 7.93], [5.43, 10.98, 9.39], [7.37, 1.6, 11.1], [1.44, 6.85, 0.53], [9.43, 9.5, 3.5], [5.72, 1.65, 2.15], [7.65, 7.78, 8.99], [4.79, 2.03, 10.75], [2.65, 5.38, 4.71], [4.66, 6.22, 6.21], [7.3, 3.25, 3.69], [3.43, 10.92, 0.04], [0.59, 1.26, 6.82], [4.25, 4.42, 8.16], [11.06, 5.47, 1.96], [8.2, 5.5, 1.61], [2.65, 8.52, 10.0], [6.75, 5.79, 10.47], [1.6, 9.4, 1.13], [2.64, 7.92, 5.7], [5.27, 0.7, 6.88], [10.85, 2.12, 4.44], [9.44, 4.86, 8.39], [4.19, 7.41, 3.77], [10.26, 6.26, 10.63], [7.26, 4.13, 7.04], [10.42, 8.02, 1.52], [0.71, 3.77, 6.41], [3.27, 3.06, 5.97], [6.03, 8.35, 10.99], [10.14, 3.74, 10.67], [9.48, 2.77, 6.61], [3.78, 7.72, 1.06], [10.8, 10.34, 5.54]], "Si": [[10.98, 2.49, 0.12], [3.13, 3.69, 4.48], [3.57, 8.11, 8.71], [2.39, 8.16, 0.4], [5.31, 10.57, 7.8], [10.47, 4.96, 9.64], [6.05, 2.17, 0.61], [9.3, 9.14, 1.91], [6.69, 5.28, 0.85], [0.73, 1.96, 3.11], [7.86, 8.66, 7.63], [10.98, 2.49, 6.05], [3.58, 6.68, 5.07], [10.62, 9.03, 8.54], [7.6, 6.84, 2.44], [8.84, 4.28, 6.97], [0.81, 10.79, 6.59], [10.96, 6.66, 0.87], [4.18, 0.65, 10.13], [3.31, 9.41, 6.09], [4.43, 9.04, 3.6], [4.3, 5.95, 7.81], [6.38, 7.24, 9.82], [1.69, 10.04, 2.66], [8.93, 6.83, 5.36], [10.65, 9.16, 4.46], [5.88, 3.15, 2.86], [5.37, 7.99, 1.28]]}}, "density": {"method": "The volume that VASP's r²SCAN+rVV10 gave after the learned potential's quench.", "known_error": "It was 4% from the measured density (root mean square) in 45 oxide glasses and dense films.", "g_per_cm3": 3.27}, "thermal_conductivity": {"method": "Calculated by the harmonic theory of Allen and Feldman, in r²SCAN+rVV10 without spin, by our plane-wave PAW DFT code. That relaxed the cell's atoms again at its volume, to 0.003 eV/Å, and found its force constants by perturbation theory, at 500 eV and Γ. They were interpolated to 4×4×4 wavevectors, with the long-ranged forces of the Born charges. A mode's diffusivity sums its couplings to the others by the heat flux, and we gave that sum's delta function a Gaussian's standard deviation of 1.5 meV, which is four spacings of the lower half of the modes. The modes have Bose–Einstein statistics, and the structure is frozen at every temperature. Anharmonicity, the long free paths of sound waves, any electrons' heat and a film's interfaces are left out.", "known_error": "It usually reads low, and it failed its check on films. For about 55 bulk oxide glasses at room temperature, it gave a median 0.8 of the measured value, and 0.65 to 1.1 for eight in ten. About a quarter of those were measured as diffusivities, which we multiplied by our own heat capacities. For 19 oxide and nitride films the median was 0.8 too, but that range was 0.5 to 1.6, and it predicted the changes between one laboratory's films no better than assuming none. In–Zn and In–Ga–Zn oxides read 0.45 to 0.75, and no oxide of Hf or Zr could be checked. Other temperatures are nearly unchecked, and the cold values can be much lower still, as Si₃N₄'s was at 100 K.", "at_300_k_w_per_m_k": 0.73, "along_x_y_and_z_at_300_k_w_per_m_k": [0.636, 0.709, 0.845], "by_temperature_w_per_m_k": {"100 K": 0.357, "150 K": 0.498, "200 K": 0.599, "250 K": 0.673, "300 K": 0.73, "400 K": 0.809, "500 K": 0.859, "600 K": 0.892}}, "dielectric_response": {"method": "Perturbation theory in r²SCAN+rVV10 by our DFT code, on a shifted 2×2×2 mesh, with the ions' part from the harmonic modes at Γ. One soft mode can dominate that part in a cell.", "known_error": "These weren't themselves checked against measurements. In 356 oxide cells both constants were a median 2% above those of a method in VASP, whose static constant erred by about 25% against measured oxides. That one was 1.6 to 1.8 times too high for five of nine films with much La or Zr, and only 0.4 to 0.6 of the four highest measured constants, those of Nb₂O₅, SrTa₂O₆, LaLuO₃ and a bismuth borate.", "electronic_dielectric_constant": 2.79, "static_dielectric_constant": 7.7, "mean_born_charges_e": {"La": 3.81, "N": -2.17, "O": -1.83, "Si": 3.21}}, "run_times": ["r²SCAN+rVV10 relaxation, perturbation theory with a field and Allen–Feldman sums in our DFT code (97 atoms): 307 s on 16 vCPUs (AMD EPYC)."]}